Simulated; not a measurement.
{"formula": "Zn3Al7", "space_group": "C2/m", "property": "orbital make-up of the electronic states", "method": {"name": "r²SCAN, with Löwdin's projections of the states", "program": "our DFT code", "known_error": "In our tests on 61 crystals, our DFT code and VASP agreed within 0.05 eV on a centre and 1 point on a share nine times in ten, but another choice of orbitals often changes a share by 10 to 60% of itself, and typically moves a centre by 0.1 eV, or by 0.3 for an early metal's d and 0.7 for a metal's p."}, "notes": ["Our DFT code projects the states on free atoms' orbitals, made orthogonal by Löwdin's method, and our own script averages over energy, so counts and shares are approximate.", "A shell's centre is the mean energy of the middle 80% of its filled states, over all its element's atoms, and its marks are the means around their 10% and 90% points. Its count includes its share of the bonds, so a formally empty shell has one too.", "In our tests against measurement (in arXiv:1505.05245 and arXiv:2007.11150), r²SCAN put the d states of Zn and Cd 1.6 to 3.2 eV too high.", "Energies are from the Fermi level, and states are counted down to −17 eV. A shell may have gaps between its marks, so its centre is a mean and needn't be a level. Weight in a distant band can pull a mark far out, and the centre too.", "Densities of states are of both spins, and are converged to about 5%, except beside narrow peaks and in dips. Those at the Fermi level are averaged over about 0.1 eV, so beside a steep edge they take in its tail."], "caution": "Some of these results are doubtful; see the notes after them.", "values": {"filled_shells": {"Zn 3d": {"electrons_per_atom": 9.9, "centre_eV": -7.94, "lower_mark_eV": -8.3, "upper_mark_eV": -7.5}, "Al 3p": {"electrons_per_atom": 2.4, "centre_eV": -4.53, "lower_mark_eV": -9.0, "upper_mark_eV": -0.9}}, "states_at_the_fermi_level_per_eV_per_atom": 0.35, "mean_states_per_eV_per_atom_in_ranges_from_the_fermi_level": {"−1.5 to 0 eV": 0.32, "−0.3 to 0 eV": 0.35, "0 to 0.3 eV": 0.34, "0 to 1.5 eV": 0.35}, "shares_at_the_fermi_level_percent": {"Al 3p": 54, "Zn 3d": 2, "the rest": 45}, "states_at_the_fermi_level_per_eV_per_atom_of_its_element": {"Zn 3d": 0.017, "Al 3p": 0.27}}, "structure": {"cell": {"a": 14.266, "b": 3.993, "c": 5.598, "beta": 101.53}, "sites": [["Zn", "2a", 0, 0, 0], ["Zn", "4i", 0.2, 0, 0.6018], ["Al", "2c", 0, 0, 0.5], ["Al", "4i", 0.2007, 0, 0.1024], ["Al", "4i", 0.3984, 0, 0.6964], ["Al", "4i", 0.4013, 0, 0.1986]], "relaxed_in": "r²SCAN", "starting_structure": "a calculated one from the Alexandria database"}, "ground_state": {"method": "r²SCAN", "program": "our DFT code", "energy_above_hull_meV_per_atom": 42, "magnetic_order": "none"}, "notes_on_the_results": {"notes": ["Within 1.5 eV of the Fermi level the density of states, per eV and atom and averaged over about 0.1 eV, is highest (0.39) at +1.15 eV. Within 1.5 eV of the Fermi level it is lowest (0.30) at −1.15 eV.", "The rest of the states lies in shells that aren't named, such as most elements' outer s, or in no orbital, as between the atoms. At the Fermi level it is so large that the named shells are a poor description. Most metals' empty p shells aren't projected on, so their neighbours' counts and shares take in part of that weight."]}, "run_times": {"this_property": ["Our DFT code, r²SCAN single point with density of states (10 atoms, 567 k-points, 3,468-point k-mesh for the density of states): 62 s on 16 vCPUs (Intel Xeon)."]}}